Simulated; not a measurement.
{"formula": "Na2Mg(CO3)2", "space_group": "R-3", "property": "the elastic constants, and the bulk, shear and Young's moduli", "method": {"name": "small strains, starting from the crystal as relaxed in BEEF-vdW", "program": "VASP 6.6.1", "run_in": "BEEF-vdW", "as_run": ["VASP strained the relaxed crystal, in BEEF-vdW."], "by_quantity": ["bulk modulus: BEEF-vdW, Hill's mean"], "in_general": "The cell is strained slightly along each independent direction, its atoms are relaxed, and the elastic constants are read from the stresses, in the ground state's own method and magnetic order. The moduli are Hill's means for a dense polycrystal at 0 K. They say how a perfect crystal gives at first, and nothing of when it yields or breaks. Our DFT code, VASP or ABINIT gives the forces and stresses, and our own scripts fit the constants to them. Outside our DFT code they also relax the atoms, and they correct VASP's stress for its cutoff."}, "notes": ["VASP strained the relaxed crystal, in BEEF-vdW."], "caution": "Some of these results are doubtful; see the notes after them.", "structure": {"cell": {"a": 4.997, "c": 16.754}, "sites": [["Na", "6c", 0, 0, 0.1996], ["Mg", "3a", 0, 0, 0], ["C", "6c", 0, 0, 0.4092], ["O", "18f", 0.0453, 0.4516, 0.2562]], "relaxed_in": "BEEF-vdW", "starting_structure": "a measured one from the Crystallography Open Database"}, "values": {"bulk_modulus_in_GPa": 61, "shear_modulus_in_GPa": 35, "Young's_modulus_in_GPa": 88}, "notes_on_the_results": {"notes": ["Elastic constants in GPa (atoms relaxed under strains of about 1%, x along a and y in the plane of a and b): C₁₁ = 159, C₁₂ = 36.8, C₁₃ = 22.5, C₃₃ = 90.6, C₄₄ = 19.6, C₁₄ = −11.4, C₁₅ = 4.7.", "A polycrystal, by Hill's mean: bulk modulus 60.9 GPa, shear modulus 35.0 GPa, Young's modulus 88.1 GPa, Poisson's ratio 0.26. The crystal is so anisotropic that the mean is only a rough guide, since Reuss's and Voigt's bounds put the shear modulus between 28.2 and 41.8 GPa."]}, "run_times": {"this_calculation": ["The learned potential PET-OMat, finite-difference Hessian to precondition DFT's relaxation, 5 runs (11 atoms): 7 to 10 s each on 4 vCPUs (Intel Xeon), summing to 44 s.", "VASP, BEEF-vdW relaxation in a fixed cell for the elastic constants, 5 runs (11 atoms, 196 k-points): from 91 s (2 steps) to 7.5 min (5 steps) on 16 vCPUs, summing to 25 min.", "Together these used 6.8 vCPU-hours."]}}